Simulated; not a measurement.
{"formula": "Ti2Fe3Si", "space_group": "P6_3/mmc", "property": "Bader charges", "method": {"name": "r²SCAN, with Bader's analysis of the density", "program": "our DFT code", "known_error": "In our tests on over 100 crystals, our DFT code's and VASP's mean charges of an element differed by 0.01 e in the median, and by about 0.3 e at most, in perchlorates, where our DFT code's match a calculation with all the electrons."}, "notes": ["A Bader charge is not an oxidation state: in a salt it's usually smaller, and in an alloy it also counts how the atoms share the space.", "Our own script averages the atoms' charges, and gives any maximum of the density on a bond between two like atoms of a non-metal or metalloid to those atoms.", "Electrons between the atoms, as in an electride, count as an atom's unless the density has a maximum there.", "The remaining notes are on the crystal's structure and ground state.", "r²SCAN can give a metal moments that are too large, or that the real one lacks, and can choose the wrong order."], "structure": {"cell": {"a": 4.785, "c": 7.809}, "sites": [["Ti", "4f", "1/3", "2/3", 0.0626], ["Fe", "6h", 0.8298, 0.6596, 0.25], ["Si", "2a", 0, 0, 0]], "relaxed_in": "r²SCAN", "starting_structure": "a calculated one from the Alexandria database"}, "values": {"mean_charges_e": {"Ti": 1.32, "Fe": -0.59, "Si": -0.85}, "mean_basin_volumes_Å3": {"Ti": 10.4, "Fe": 13.7, "Si": 15.7}}, "ground_state": {"method": "r²SCAN", "program": "our DFT code", "energy_above_hull_meV_per_atom": 0, "magnetic_order": "ferrimagnetic"}, "run_times": {"this_property": ["Our DFT code, r²SCAN single point with Bader charges (12 atoms, 847 k-points, spin-polarised): 38 s on 16 vCPUs (AMD EPYC)."]}}